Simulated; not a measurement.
{"formula": "Li2ThSb2", "space_group": "P-3m1", "property": "electric field gradients and quadrupole couplings", "method": {"name": "r²SCAN+rVV10", "program": "dft", "known_error": "In our tests on 74 crystals, 83 quadrupole couplings of various elements lay typically 10% from the measured ones, and within 25% four times in five, though small ones can be far off."}, "notes": ["The gradients are for atoms at rest. Vzz is the tensor's principal value of largest size. A coupling is the size of eQVzz/h, for the isotope's tabulated quadrupole moment Q (Stone, IAEA, INDC(NDS)-0833, 2021).", "Spin–orbit coupling is left out, which can move the gradients at and beside Th and Sb. In our tests it moved some heavy elements' by next to nothing, and Bi's in Bi₂Se₃ by over half.", "We haven't compared a gradient at Th with measurement, so the known error doesn't cover it.", "The remaining notes are on the crystal's structure and ground state.", "Without spin–orbit coupling, a narrow gap in r²SCAN+rVV10 of a compound of Sb, Te, Hg or Tl can be too wide as well as too narrow.", "With spin–orbit coupling a gap in r²SCAN+rVV10 is usually too narrow, so it needn't be nearer the real one than the gap without."], "structure": {"cell": {"a": 4.556, "c": 7.446}, "sites": [["Li", "2d", "1/3", "2/3", 0.376], ["Th", "1a", 0, 0, 0], ["Sb", "2d", "1/3", "2/3", 0.7588]], "relaxed_in": "r²SCAN+rVV10", "starting_structure": "a calculated one from the Alexandria database"}, "values": {"sites": {"Li": {"Vzz_1e21_V_per_m2": 0.0}, "Th": {"Vzz_1e21_V_per_m2": 1.23, "asymmetry": 0.0, "isotope": "229Th", "quadrupole_coupling_size_MHz": 92.8, "highest_NQR_line_MHz": 27.8}, "Sb": {"Vzz_1e21_V_per_m2": 1.17, "asymmetry": 0.0, "Vzz_axis": "along c (towards a neighbouring Li)", "isotope": "121Sb", "quadrupole_coupling_size_MHz": 15.3, "highest_NQR_line_MHz": 4.59}}}, "ground_state": {"method": "r²SCAN+rVV10", "program": "dft", "energy_above_hull_meV_per_atom": 10, "magnetic_order": "none"}, "notes_on_the_results": {"notes": ["By Löwdin's projections, Sb's p orbital along the axis of Vzz holds 1.40 electrons, and the two across it 1.40 each on average. These counts move charge from anions to cations, so they compare only between sites with like neighbours, and to about 0.03 electron. In our tests an imbalance of under 0.2 electron followed the gradient poorly.", "At Li, Vzz is under 0.005 in size, and is counted as zero."]}, "run_times": {"this_property": ["r²SCAN+rVV10 single point with electric field gradients (5 atoms, 320 k-points): 14 s on 4 vCPUs (Intel Xeon).", "r²SCAN+rVV10 single point (5 atoms, 320 k-points): 16 s on 4 vCPUs (Intel Xeon).", "Together these used 2.0 vCPU-minutes."]}}